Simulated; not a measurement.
{"formula": "Pd2AuAs", "space_group": "Cmcm", "property": "orbital make-up of the electronic states", "method": {"name": "r²SCAN, with Löwdin's projections of the states", "program": "our DFT code", "known_error": "In our tests on 61 crystals, our DFT code and VASP agreed within 0.05 eV on a centre and 1 point on a share nine times in ten, but another choice of orbitals often changes a share by 10 to 60% of itself, and typically moves a centre by 0.1 eV, or by 0.3 for an early metal's d and 0.7 for a metal's p."}, "notes": ["Our DFT code projects the states on free atoms' orbitals, made orthogonal by Löwdin's method, and our own script averages over energy, so counts and shares are approximate.", "A shell's centre is the mean energy of the middle 80% of its filled states, over all its element's atoms, and its marks are the means around their 10% and 90% points. Its count includes its share of the bonds, so a formally empty shell has one too.", "Energies are from the Fermi level, and states are counted down to −12 eV, or −17 for As 4s and As 4p. A shell may have gaps between its marks, so its centre is a mean and needn't be a level. Weight in a distant band can pull a mark far out, and the centre too.", "Densities of states are of both spins, and are converged to about 5%, except beside narrow peaks and in dips. Those at the Fermi level are averaged over about 0.1 eV, so beside a steep edge they take in its tail.", "The rest of the states lies in shells that aren't named, such as most elements' outer s, or in no orbital, as between the atoms. Most metals' empty p shells aren't projected on, so their neighbours' counts and shares take in part of that weight.", "These states are calculated without spin–orbit coupling, which would split Au 5d."], "caution": "The crystal's structure or ground state is in some doubt; see the notes after the results.", "structure": {"cell": {"a": 3.371, "b": 10.567, "c": 7.289}, "sites": [["Pd", "8f", 0, 0.1356, 0.042], ["Au", "4c", 0, 0.4646, 0.25], ["As", "4c", 0, 0.7449, 0.25]], "relaxed_in": "r²SCAN", "starting_structure": "a calculated one from the Alexandria database"}, "values": {"filled_shells": {"Pd 4d": {"electrons_per_atom": 9.2, "centre_eV": -3.26, "lower_mark_eV": -5.6, "upper_mark_eV": -1.6}, "Au 5d": {"electrons_per_atom": 9.7, "centre_eV": -4.25, "lower_mark_eV": -5.7, "upper_mark_eV": -2.3}, "As 4s": {"electrons_per_atom": 1.7, "centre_eV": -11.8, "lower_mark_eV": -13.3, "upper_mark_eV": -2.5}, "As 4p": {"electrons_per_atom": 3.4, "centre_eV": -5.04, "lower_mark_eV": -7.1, "upper_mark_eV": -0.9}}, "states_at_the_fermi_level_per_eV_per_atom": 0.27, "mean_states_per_eV_per_atom_in_ranges_from_the_fermi_level": {"−1.5 to 0 eV": 0.45, "−0.3 to 0 eV": 0.34, "0 to 0.3 eV": 0.33, "0 to 1.5 eV": 0.36}, "shares_at_the_fermi_level_percent": {"Pd 4d": 37, "As 4p": 31, "Au 5d": 6, "As 4s": 5, "the rest": 21}, "states_at_the_fermi_level_per_eV_per_atom_of_its_element": {"Pd 4d": 0.2, "Au 5d": 0.062, "As 4s": 0.056, "As 4p": 0.34}}, "ground_state": {"method": "r²SCAN", "program": "our DFT code", "energy_above_hull_meV_per_atom": 59, "magnetic_order": "none"}, "notes_on_the_results": {"notes": ["Within 1.5 eV of the Fermi level the density of states, per eV and atom and averaged over about 0.1 eV, is highest (0.61) at the lower end of that range. Within 1.5 eV of the Fermi level it is lowest (0.25) at +0.05 eV.", "The remaining notes are on the crystal's structure and ground state.", "Started from a learned potential's guess instead, DFT relaxes the crystal into another form, with space group Cmcm and 16.81 Å³ per atom, which is 13 meV per atom lower, and which the energy above the hull doesn't count."]}, "run_times": {"this_property": ["Our DFT code, r²SCAN single point with density of states (8 atoms, 605 k-points, 3,600-point k-mesh for the density of states): 33 s on 16 vCPUs (AMD EPYC)."]}}